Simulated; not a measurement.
{"formula": "PrPt5", "space_group": "P6/mmm", "property": "plasma frequency and Fermi velocity", "method": {"name": "r²SCAN", "program": "Our DFT code and BoltzTraP2 26.3.1", "known_error": "In our tests on 28 metals, its plasma frequencies missed the measured ones by 13% in the median and were mostly too high, most of all in the magnets Fe and FeSn, at 1.7 and 2.6 times the measured."}, "notes": ["BoltzTraP2 interpolated the bands from 363 irreducible k-points. The sums over the Fermi surface are at 300 K, without spin–orbit coupling. The plasma frequency is Drude's, unscreened. All electrons are taken to have one mean free path λ, which isn't calculated. Correlations that make electrons heavier are left out.", "The remaining notes are on the crystal's structure and ground state.", "Pr is calculated as trivalent, with its 4f electrons held in the core, so their moment and levels are left out. Its PAW file is pslibrary's, regenerated with an added f projector that was set by agreement with VASP.", "The ground state's values with spin–orbit coupling are our DFT code's without it, plus the changes that VASP finds in r²SCAN, since our DFT code can't add it with our PAW files that hold 4f electrons in the core."], "structure": {"cell": {"a": 5.395, "c": 4.41}, "sites": [["Pr", "1a", 0, 0, 0], ["Pt", "2c", "1/3", "2/3", 0], ["Pt", "3g", 0.5, 0, 0.5]], "relaxed_in": "r²SCAN", "starting_structure": "a measured one from the Crystallography Open Database"}, "values": {"plasma_frequency_eV": 4.97, "rms_fermi_velocity_1e5_m_per_s": 5.16, "resistivity_times_mean_free_path_1e-16_ohm_m2": 10.8, "lowest_plasma_frequency_eV": 4.31, "highest_plasma_frequency_eV": 6.09, "resistivity_times_mean_free_path_along_best_axis_1e-16_ohm_m2": 7.3, "resistivity_times_mean_free_path_along_worst_axis_1e-16_ohm_m2": 14.3}, "ground_state": {"method": "r²SCAN", "program": "our DFT code", "energy_above_hull_meV_per_atom": 0, "magnetic_order_without_4f_moments": "none"}, "notes_on_the_results": {"notes": ["The plasma frequency is 4.31 eV in the ab plane and 6.09 along c, with a root mean square of 4.97. On their own k-mesh, these sums have 0.66 states per eV and atom at the Fermi level.", "The resistivity times λ is 14.3 × 10⁻¹⁶ Ω m² in the ab plane and 7.30 along c, with a harmonic mean of 10.8."]}, "run_times": {"this_property": ["Our DFT code, r²SCAN single point with band energies, 2 runs (6 atoms, 576 k-points): 12 s (bands at 72 k-points) and 14 s (bands at 152 k-points) on 4 vCPUs (AMD EPYC).", "Our DFT code, r²SCAN single point with band energies, 3 runs (6 atoms, 576 k-points): from 8 s to 12 s (both of those: bands at 320 k-points) on 16 vCPUs (AMD EPYC), summing to 28 s.", "BoltzTraP2, band interpolation and Boltzmann transport, 3 runs (6 atoms, 5 bands): from 6 s (72 irreducible k-points) to 13 s (363 irreducible k-points) on 4 vCPUs (AMD EPYC), summing to 25 s.", "Together these used 11 vCPU-minutes."]}}